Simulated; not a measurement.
{"material": "amorphous In₈₉Si₁₁ oxide", "nominal_atomic_percent": {"In": 34.83, "O": 60.86, "Si": 4.31}, "how_its_cells_were_made": "The learned potential PET-MAD-S 1.6 cooled 6 melts of about 98 atoms (starting temperature 3100 to 3700 K) at 68 to 240 K/ps, with its pressure corrected to DFT's, to 45% of their starting temperature, and then to 300 K in a few ps. VASP, in r²SCAN+rVV10 without spin, then relaxed each glass's atoms and volume at 0 K. Springs kept the hot anions from pairing. So fast a quench leaves more disorder than a real glass has, and the composition may really crystallise or unmix.", "cell": "Number 5 of 6. One cell's values scatter about the glass's.", "atoms_in_the_cell": {"In": 34, "O": 59, "Si": 4}, "structure": {"method": "A learned potential's quench, last relaxed in r²SCAN+rVV10 by our DFT code.", "cubic_cell_side_angstrom": 10.775, "positions_angstrom": {"In": [[7.04, 7.03, 8.56], [6.23, 4.01, 6.98], [0.93, 2.89, 10.62], [8.94, 3.48, 4.5], [1.18, 9.82, 8.49], [6.96, 10.0, 10.44], [5.39, 10.24, 2.57], [10.76, 5.36, 1.94], [3.26, 10.1, 5.49], [8.84, 1.8, 8.98], [8.36, 8.34, 2.18], [0.54, 4.31, 7.53], [8.55, 0.46, 4.4], [5.43, 2.44, 3.45], [6.15, 8.21, 5.57], [4.15, 8.39, 8.26], [3.15, 7.63, 3.23], [8.85, 9.5, 7.45], [1.22, 7.12, 6.42], [1.89, 1.61, 2.98], [10.5, 10.36, 0.87], [3.24, 4.54, 1.71], [3.11, 2.81, 5.84], [3.23, 10.56, 0.42], [3.54, 4.96, 8.79], [8.98, 6.43, 5.36], [1.95, 7.44, 0.14], [6.51, 5.61, 3.09], [5.14, 7.3, 0.6], [6.18, 0.75, 7.1], [5.44, 2.65, 10.36], [10.1, 7.05, 9.25], [8.43, 2.19, 1.54], [0.32, 1.28, 6.22]], "O": [[2.68, 3.03, 7.97], [5.51, 4.33, 8.99], [3.45, 8.61, 1.37], [4.6, 1.39, 8.77], [7.19, 3.62, 3.17], [9.13, 1.92, 5.82], [10.29, 0.34, 7.96], [5.38, 6.19, 4.75], [2.78, 3.95, 10.51], [7.9, 7.69, 6.69], [3.68, 6.72, 9.95], [3.76, 4.08, 4.04], [10.42, 10.29, 5.07], [0.53, 5.9, 10.48], [1.56, 0.19, 1.59], [9.17, 6.74, 1.14], [7.67, 4.76, 5.69], [7.37, 2.01, 10.6], [8.45, 10.19, 1.11], [2.19, 1.24, 9.92], [4.87, 3.22, 1.51], [2.5, 8.69, 6.89], [6.78, 5.74, 0.94], [7.47, 10.17, 5.81], [10.49, 3.13, 8.92], [0.43, 8.85, 10.39], [9.11, 4.22, 0.97], [4.66, 8.98, 4.18], [10.26, 9.13, 2.72], [2.88, 9.34, 9.56], [7.56, 0.01, 8.61], [5.8, 8.4, 9.68], [2.11, 1.08, 4.96], [1.93, 5.82, 7.87], [4.96, 9.84, 6.78], [10.69, 7.65, 4.84], [7.24, 2.43, 7.75], [7.62, 7.33, 3.87], [1.0, 3.26, 5.81], [2.75, 6.41, 4.96], [5.18, 2.17, 5.69], [8.32, 5.65, 9.56], [9.64, 1.82, 3.15], [4.53, 6.16, 2.27], [8.48, 8.38, 9.33], [1.87, 9.17, 4.04], [3.95, 0.96, 3.08], [4.17, 4.64, 6.5], [1.85, 6.33, 2.05], [6.37, 8.65, 1.63], [10.07, 1.52, 0.17], [6.89, 0.83, 3.14], [5.37, 7.0, 7.31], [5.24, 0.26, 0.54], [2.36, 0.57, 7.4], [1.35, 3.4, 1.99], [9.84, 5.18, 3.8], [10.7, 8.39, 7.67], [10.17, 5.93, 7.04]], "Si": [[3.0, 1.55, 8.55], [0.25, 9.07, 4.16], [4.01, 5.4, 5.06], [8.3, 5.52, 0.41]]}}, "density": {"method": "The volume that VASP's r²SCAN+rVV10 gave after the learned potential's quench.", "known_error": "It was 4% from the measured density (root mean square) in 45 oxide glasses and dense films.", "g_per_cm3": 6.58}, "thermal_conductivity": {"method": "Calculated by the harmonic theory of Allen and Feldman, in r²SCAN+rVV10 without spin, by our plane-wave PAW DFT code. That relaxed the cell's atoms again at its volume, to 0.003 eV/Å, and found its force constants by perturbation theory, at 500 eV and Γ. They were interpolated to 4×4×4 wavevectors, with the long-ranged forces of the Born charges. A mode's diffusivity sums its couplings to the others by the heat flux, and we gave that sum's delta function a Gaussian's standard deviation of 1.1 meV, which is four spacings of the lower half of the modes. The modes have Bose–Einstein statistics, and the structure is frozen at every temperature. Anharmonicity, the long free paths of sound waves, any electrons' heat and a film's interfaces are left out.", "known_error": "It usually reads low, and it failed its check on films. For about 55 bulk oxide glasses at room temperature, it gave a median 0.8 of the measured value, and 0.65 to 1.1 for eight in ten. About a quarter of those were measured as diffusivities, which we multiplied by our own heat capacities. For 19 oxide and nitride films the median was 0.8 too, but that range was 0.5 to 1.6, and it predicted the changes between one laboratory's films no better than assuming none. In–Zn and In–Ga–Zn oxides read 0.45 to 0.75, and no oxide of Hf or Zr could be checked. Other temperatures are nearly unchecked, and the cold values can be much lower still, as Si₃N₄'s was at 100 K.", "cautions": ["Some of these results are doubtful; see the notes after them."], "at_300_k_w_per_m_k": 0.748, "along_x_y_and_z_at_300_k_w_per_m_k": [0.809, 0.691, 0.745], "by_temperature_w_per_m_k": {"100 K": 0.429, "150 K": 0.56, "200 K": 0.648, "250 K": 0.707, "300 K": 0.748, "400 K": 0.797, "500 K": 0.823, "600 K": 0.839}, "notes_on_the_results": {"cautions": ["In this cell, the Bragg reflections are near or over our limit for a glass, so there may be some crystalline order."]}}, "dielectric_response": {"method": "Perturbation theory in r²SCAN+rVV10 by our DFT code, on a shifted 2×2×2 mesh, with the ions' part from the harmonic modes at Γ. One soft mode can dominate that part in a cell.", "known_error": "These weren't themselves checked against measurements. In 356 oxide cells both constants were a median 2% above those of a method in VASP, whose static constant erred by about 25% against measured oxides. That one was 1.6 to 1.8 times too high for five of nine films with much La or Zr, and only 0.4 to 0.6 of the four highest measured constants, those of Nb₂O₅, SrTa₂O₆, LaLuO₃ and a bismuth borate.", "electronic_dielectric_constant": 4.35, "static_dielectric_constant": 15.6, "mean_born_charges_e": {"In": 3.27, "O": -2.1, "Si": 3.21}}, "notes_on_the_results": {"remarks": ["1 of the 6 melts showed Bragg peaks at first, and ended amorphous only when cooled again, faster."]}, "run_times": ["r²SCAN+rVV10 relaxation, perturbation theory with a field and Allen–Feldman sums in our DFT code (97 atoms): 675 s on 16 vCPUs (AMD EPYC)."]}